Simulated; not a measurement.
{"film": "amorphous SrTiO₃", "guest": "Pb", "method": "Plane-wave PAW DFT in our DFT code, at Γ, in fixed periodic cells with one added atom of the guest. Many starts were proposed by a learned potential, and r²SCAN found every structure here, with a cutoff of 330 eV, coarse grids and a held total spin. Energies are single points at those structures, with a free spin and the program's search for lower electronic states, in r²SCAN, r²SCAN+rVV10 and PBEsol at 570 eV, and in HSE06 and DD-PBE0 at 510 eV. (The cutoffs are smooth, and the program's warnings quote their upper ends, 10% higher.) Another method may prefer another site, spin or path than r²SCAN's. DD-PBE0 is PBE0 with 1/ε∞ of exact exchange, here 0.26. A full shell with a wide gap was tested for a magnetic state only in r²SCAN. There is no spin–orbit coupling, and no thermal or zero-point term. A cell's highest filled and lowest empty Kohn–Sham levels are given where they lie at the guest, shifted for its images, which can put them outside the gap.", "cells": "The film is modelled by 6 periodic cells, with no surface, which were chosen from 8 for a low energy and a wide gap. First the learned potential PET-MAD-S 1.6 quenched them from the melt at a median rate of about 60 K/ps, with springs to keep hot anions from pairing. r²SCAN, in an earlier build of our DFT code, then aged each by keeping whichever of over 100 local disturbances lowered it, and r²SCAN+rVV10 relaxed it to zero stress. This record uses 2 of them.", "check_against_measurements": "We found no measured energy of solution or charge level to check these against. Ten ions' bonds in silica, two silicate glasses and As₂Se₃ were a mean of 3.7% from those in X-ray absorption, and mostly too long, which missed our mark of 3%. The measured ions have compensating charges nearby, which these lack, and six are in a glass of another composition.", "known_errors": "Cells scatter by a median 0.14 eV, and in 10 trials another seed's first search moved the stablest energy by a mean of 0.15 eV (each about 6% of a typical one), and at worst by 0.65 eV. In cells four times as large, 9 energies at charge +1 moved by a mean of 0.02 eV (about 1%), 16 at +2 by 0.10 eV (2%), and 10 at higher charges by 0.25 eV (5%), and at worst by 0.53 eV. About a tenth of charged sites have a potential that is centred away from the guest, and can be further off. VASP's r²SCAN, at the same structures, differed from 21 energies of solution by a mean of 0.04 eV (1.5%). A search twice as hard found a site over 0.1 eV lower for 16 of 81 charges, and ended that much higher for 3. Real films have rarer and deeper sites, and other defects, than a few small cells do, and their density may differ.", "film_alone": {"atoms_in_a_cell": {"O": 63, "Sr": 21, "Ti": 21}, "density_g_per_cm3": 4.22, "r²SCAN_permittivity_at_Γ_as_a_median_of_three_cells": {"static": 15.32, "optical": 3.8}, "gap_at_Γ_eV": {"r²SCAN": 3.57, "r²SCAN+rVV10": 3.56, "PBEsol": 3.17, "HSE06": 4.8, "DD-PBE0": 5.67}}, "definitions": "An energy of solution is that of moving one atom from its own crystal (fcc Pb, relaxed in each semilocal method on a dense mesh), or from the vacuum, to the lowest site found in a cell. Any electrons go to or from the middle of that method's gap. A real contact sets another Fermi level, and each eV higher adds the charge × 1 eV, so a negative energy needn't mean that the metal dissolves. A charge is the whole cell's, and needn't be the guest's oxidation state. Its images are corrected by Kumagai and Oba's scheme. Charges from 0 to +4 were tried. A learned potential relaxed over 100 starts in a cell, in its voids and its bonds, and at each charge r²SCAN relaxed the lowest few and some others. In cell 1 r²SCAN also started from low sites found there for Ca, Mo and In. In cell 2 r²SCAN also started from low sites found there for Y, Tl and V. The guest replaces no atom, so a slow reaction with the film could end lower. A charge has values only if r²SCAN leaves no loose electron, hole or spin in the film in at least half of the cells, though the film's own bonds may take up or give a pair of electrons. A level under 0 or over the gap lies in a band. Two of the film's atoms count as bonded up to 0.33 Å over their covalent radii's sum, unless both are Si, Ge, B or P and they share two or more N, O or C neighbours. A bond is listed as broken or made only if their distance also changes by over 0.5 Å, and a metal's contacts with metals, Si or Ge aren't listed.", "references'_moments_μB": {"the_free_atom": 2.0}, "methods_agree_on": {"the_sign_from_its_crystal": true, "the_sign_from_the_free_atom": true}, "doubts": ["Some of these results are doubtful; see the notes after them."], "notes_on_the_results": {"doubts": ["At charge 0 in cell 1, in r²SCAN, r²SCAN+rVV10, PBEsol, HSE06 and DD-PBE0, an electron lies in the film, away from the guest.", "At charge 0 in cell 1, the state in r²SCAN, r²SCAN+rVV10, PBEsol, HSE06 and DD-PBE0 has a moment of about 0 μB, but the structure was found with 2.", "At charge 0, the cells' sites rank quite differently in PBEsol than in r²SCAN, so the mean there is probably too high, and its levels unsure.", "At charge +1 in cell 1, in r²SCAN, r²SCAN+rVV10, PBEsol, HSE06 and DD-PBE0, an electron lies in the film, away from the guest."]}, "run_times": ["the guest's starting places, by geometry alone, 2 runs: 6 to 7 s each on 4 vCPUs (AMD EPYC 9755).", "relaxations with a learned potential, and not DFT, 20 runs (106 atoms): 3 to 18 s each on one shared H100.", "relaxations at each charge, in r²SCAN at the searches' cutoff, in our DFT code, 2 runs (106 atoms): 99 to 131 s each on one H100.", "relaxations at each charge, in r²SCAN at the searches' cutoff, in our DFT code, 12 runs (106 atoms): 318 to 1,307 s each on 4 vCPUs (AMD EPYC 9755).", "relaxations of the film with the guest taken out, in r²SCAN at the searches' cutoff, in our DFT code, 5 runs (105 atoms): 204 to 883 s each on 4 vCPUs (AMD EPYC 9755).", "single points in r²SCAN, with the search for lower states, in our DFT code, 5 runs (105 atoms): 176 to 665 s each on 8 vCPUs (AMD EPYC 9755).", "single points in r²SCAN, then r²SCAN+rVV10, then PBEsol, with the search for lower states, in our DFT code, 12 runs (105 to 106 atoms): 117 to 904 s each on 8 vCPUs (AMD EPYC, AMD EPYC 9755).", "single points in HSE06, then DD-PBE0, with the search for lower states, in our DFT code, 2 runs (105 atoms): 17 to 21 s each on one H200.", "single points in HSE06, then DD-PBE0, with the search for lower states, in our DFT code, 10 runs (106 atoms): 16 to 84 s each on one H100.", "the free atom in r²SCAN, in our DFT code (1 atoms): 520 s on 8 vCPUs (AMD EPYC).", "the free atom in r²SCAN+rVV10, in our DFT code (1 atoms): 533 s on 8 vCPUs (AMD EPYC).", "the free atom in PBEsol, in our DFT code (1 atoms): 472 s on 8 vCPUs (AMD EPYC).", "the free atom in HSE06, in our DFT code (1 atoms): 110 s on 8 vCPUs (AMD EPYC).", "the free atom in DD-PBE0, in our DFT code (1 atoms): 146 s on 8 vCPUs (AMD EPYC 9755).", "the guest's own crystal, relaxed in r²SCAN, in our DFT code (1 atoms): 16 s on 8 vCPUs (AMD EPYC).", "the guest's own crystal, relaxed in r²SCAN+rVV10, in our DFT code (1 atoms): 16 s on 8 vCPUs (AMD EPYC).", "the guest's own crystal, relaxed in PBEsol, in our DFT code (1 atoms): 12 s on 8 vCPUs (AMD EPYC)."]}